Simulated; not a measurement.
{"formula": "CsGdS4", "space_group": "P4/nbm", "property": "magnetic ground state among collinear orders", "method": {"name": "r²SCAN+rVV10", "program": "dft", "known_error": "On compounds whose moments are Gd's in our tests, it told rightly whether a magnet has a net moment or is an antiferromagnet in 74 of 88, and gave a net moment to 14 of the 68 antiferromagnets. Its competing phases and elements may have used any of our builds. Put on one zero, their energies agreed within 0.13 meV per atom in nine of ten, but about one magnetic run in fifty ended in another state."}, "notes": ["The moments are spins alone, and a site's is that within a sphere whose radius is about 0.4 of its atom's shortest bond.", "The gap in r²SCAN+rVV10 is typically 20 to 30% too narrow, by our tests."], "caution": "Some of these results are doubtful; see the notes after them.", "values": {"magnetic_order": "antiferromagnetic", "kind_of_order_is_decided_in_this_method": true, "net_moment_μB_per_formula_unit": 0.0, "site_moments_μB": {"Gd": [6.99, -6.99]}, "list_of_orders": [{"order": "spins opposed in all of the Gd–Gd pairs at 4.23 Å, none at 5.98 Å and all at 8.60 Å", "energy_meV_per_magnetic_atom": -3.8}, {"order": "the ground state's order (spins opposed in all of the Gd–Gd pairs at 4.23 Å, none at 5.98 Å and none at 8.60 Å)", "energy_meV_per_magnetic_atom": -3.8}, {"order": "spins opposed in half of the Gd–Gd pairs at 4.23 Å, all at 5.98 Å and none at 8.60 Å", "energy_meV_per_magnetic_atom": -2.5}, {"order": "spins opposed in half of the Gd–Gd pairs at 4.23 Å, all at 5.98 Å and all at 8.60 Å", "energy_meV_per_magnetic_atom": -2.5}, {"order": "parallel spins", "energy_meV_per_magnetic_atom": 0}]}, "structure": {"origin_choice": 2, "cell": {"a": 5.98, "c": 8.596}, "sites": [["Cs", "2a", 0.25, 0.25, 0], ["Gd", "2b", 0.25, 0.25, 0.5], ["S", "8m", 0.1256, 0.8744, 0.3103]], "relaxed_in": "r²SCAN+rVV10", "starting_structure": "a calculated one, made by putting other elements into a structure from the Materials Project or the Crystallography Open Database and relaxing it with the learned potential PET-OMat"}, "ground_state": {"method": "r²SCAN+rVV10", "program": "dft", "energy_above_hull_meV_per_atom": 6}, "notes_on_the_results": {"notes": ["By their coarse meshes of k-points, the list's energies can be several meV off.", "Spins are opposed in all of the Gd–Gd pairs at 4.23 Å and in none at 5.98 Å. The spins form alternating (100) layers, 3.0 Å apart.", "This is the lowest state found from eight collinear starts. The list's distances and energies, per Gd, are from rougher runs with fewer k-points, on the structure relaxed from parallel spins. With the full k-points, and relaxed only where that promised a gain, this state lies 3.8 meV per Gd below parallel spins. Relaxing this order promised next to no gain, so its structure is the one to which the parallel start relaxed. The list leaves out further states, from −2.4 up."]}}